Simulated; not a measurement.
{"formula": "Yb2RhIrO6", "space_group": "C2/m", "property": "band gap", "method": {"name": "HSE06, without phonons or spin–orbit coupling", "program": "dft", "known_error": "We have no test on such magnets, and in our tests on 44 magnetic insulators of 3d metals HSE06 missed the measured gap by 0.7 eV on average."}, "notes": ["The least direct gap is taken within one spin.", "HSE06's band edges were sought on its k-mesh, at points where the ground state's bands lie at or near their edges, and where its own levels pointed to a narrower gap. So a place that symmetry doesn't fix is usually taken from those bands, and is only rough.", "HSE06 with spin–orbit coupling isn't set up here for magnets.", "Spin–orbit coupling, which is left out, splits a partly filled f shell, and may change this gap markedly.", "Coordinates of k are in the reciprocal axes of the conventional cell.", "The remaining notes are on the crystal's structure and ground state.", "r²SCAN binds trivalent Yb too weakly, by about 0.6 eV for each Yb atom beyond its usual error, and divalent YbCl₂ by 0.4, in our tests against measurement. It also puts Yb's filled 4f levels too high, which narrows the gap of a compound of divalent Yb or closes it.", "r²SCAN can give a metal moments that are too large, or that the real one lacks, and can choose the wrong order."], "caution": "Some of these results are doubtful; see the notes after them.", "structure": {"cell": {"a": 9.578, "b": 3.198, "c": 7.226, "beta": 90.3}, "sites": [["Yb", "4i", 0.2476, 0, 0.7545], ["Rh", "2a", 0, 0, 0], ["Ir", "2c", 0, 0, 0.5], ["O", "4i", 0.0921, 0, 0.2515], ["O", "4i", 0.3651, 0, 0.0506], ["O", "4i", 0.3681, 0, 0.4502]], "relaxed_in": "r²SCAN", "starting_structure": "a guess, made by putting other elements into another crystal's structure, and relaxing or resizing it with learned potentials"}, "values": {"band_gap_eV": 1.92, "gap_type": "indirect", "valence_top_at": "near k = (0, 0.5, 0)", "conduction_bottom_at": "zone-boundary point k = (1, 0, 0)", "least_direct_gap_eV": 2.0, "least_direct_gap_at": "zone-boundary point k = (0.5, 0.5, 0)", "band_gap_with_spin_orbit_eV": null, "sizes_of_the_largest_moments_within_atomic_spheres_μB": {"Yb": 0.98}}, "ground_state": {"method": "r²SCAN", "program": "dft", "energy_above_hull_meV_per_atom": 53, "band_gap_eV": 0.0, "band_gap_with_spin_orbit_eV": 0.0, "magnetic_order": "ferromagnetic", "kind_of_order_is_decided_in_this_method": false}, "notes_on_the_results": {"notes": ["Both edges belong to the minority spin.", "HSE06 can hold up moments and open a false gap in a compound of a 4d or 5d metal that is really a metal, as many ruthenates and molybdates are.", "The structure was relaxed as a metal's, since r²SCAN leaves it no gap.", "The remaining notes are on the crystal's structure and ground state.", "The magnetic order is undecided, since the lowest states are too close to rank with confidence.", "With an open 4f shell on Yb, the crystal may really have a gap: in our tests r²SCAN left none in NaYbS₂, to which HSE06 gave 2.2 eV."]}, "run_times": {"this_property": ["HSE06 single point with band energies, 2 runs (10 atoms, 144 k-points, spin-polarised): 7.3 min (bands at 7 k-points) and 10 min (bands at 14 k-points) on 16 vCPUs (Intel Xeon)."]}}